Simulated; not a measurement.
{"material": "amorphous Si₀.₆Al₀.₄O₀.₇₂N₀.₇₂ on GaAs", "family": "amorphous insulators on silicon, germanium and other cubic channels", "design": {"channel": "GaAs", "host": "Si", "guest": "Al", "share": 0.4, "nitrogen": 0.5}, "what": "one periodic stack of amorphous Si₀.₆Al₀.₄O₀.₇₂N₀.₇₂ and GaAs(001), with two interfaces", "formula": "Al27Ga48As40N53O53Si40", "method": "A stack is periodic, with two abrupt interfaces on GaAs(001), and has no native oxide, interlayer, hydrogen or fixed charge. Both of the channel's faces end in Ga. The insulator has just enough extra anions to take the electrons of the faces' cut bonds. The insulator was melted and quenched between the faces by the learned potential PET-MAD, with every mass set to 25 u, under restraints that keep the channel whole, its back bonds free of anions, the anions apart and the film unpolarised. Then r²SCAN relaxed it for up to about eight steps at one k-point, with the channel's inner planes held, and lined up the two sides by the potentials at their atoms. The insulator's edges are medians over 6 cells of the glass alone, which PET-MAD quenched and r²SCAN relaxed. They are from PBE0 with 1/ε∞ of exact exchange, in one snapshot of PET-MAD's zero-point and 300 K vibrations. The channel's edges are HSE06's at r²SCAN's lattice, with the valence edge raised as spin–orbit coupling raises r²SCAN's. The code is our DFT code, but for the channel's lattice and spin–orbit shift and the glass's ε∞, which are VASP's.", "check_against_measurements": {"summary": "This method failed its check, against internal photoemission from one group on 12 channels and photoemission from seven groups on silicon. Between channels, a change in the insulator's conduction edge over the channel's valence edge was 0.68 eV off (root mean square), where 0.5 was allowed and predicting no change gives 0.70. A change of insulator was 0.69 eV off for electrons, against 0.64, and 0.87 for holes, against 0.92. Without silica, both were about twice as far off as predicting no change. Against internal photoemission, the conduction edges of insulators other than silica lay 0.5 eV too low on silicon, on average, and 0.5 eV too high on germanium. Barriers for holes were 0.7 eV too high on average, and Al₂O₃'s and HfO₂'s on silicon 0.9 to 2.3 eV too high. Nine of the alloy channels weren't compared, SiGe among them. The channel's gap, which the barrier for electrons subtracts, is unchecked, as are the density, the permittivity and the bonds.", "properties": {}}, "caveats": ["The potential feels no long-range field, and it sets where the ions near the interface end up, and so the interface's dipole. Melting eight pairs again in r²SCAN moved their mean barriers by up to 0.7 eV, and the standard errors leave that out.", "A stack has a gap if r²SCAN gives it over 0.3 eV at its one k-point. The others are averaged in, and the mean is unsound if they are the majority.", "By our own rule, a cell is partly crystallised if its cations' strongest Bragg peak is over half a perfect crystal's. Glassy ones have 0.15 to 0.4 of it, and some lie between.", "The hybrid's gaps of these glasses can miss those of real films by about 2 eV either way. Silica's is 9.9 eV against a measured 8.9 (Afanas'ev and Stesmans, 2000)."], "this_stack": {"electron_barrier_ev": 2.811, "hole_barrier_ev": 1.793, "r2scan_gap_at_one_k_point_ev": 0.743}, "mean_of_all_stacks": {"electron_barrier_ev": 2.521, "hole_barrier_ev": 2.083, "percent_with_a_gap": 80.0}, "partly_crystallised": false, "strongest_bragg_peak_of_the_cations": 0.15, "mean_atom_of_the_channel_faces": {"bonds_to_insulator_anions": 1.875, "bonds_to_insulator_cations": 0.312, "bonds_along_the_face": 0.0, "share_with_under_four_bonds": 0.312}, "largest_force_left_ev_angstrom": 0.042, "quench_ps": 13.8, "structure_from_learned_potential": {"lattice_angstrom": [[11.336, 0.0, 0.0], [0.0, 11.336, 0.0], [0.0, 0.0, 32.892]], "sites_fractional": [["Ga", 0.0567, 0.0482, 0.4282], ["Ga", 0.2503, 0.2459, 0.4238], ["Ga", 0.0147, 0.5427, 0.4354], ["Ga", 0.2847, 0.779, 0.4337], ["Ga", 0.503, 0.9977, 0.4256], ["Ga", 0.6931, 0.2258, 0.4468], ["Ga", 0.492, 0.5084, 0.4203], ["Ga", 0.7207, 0.7242, 0.4141], ["As", 0.119, 0.3873, 0.3918], ["As", 0.387, 0.1323, 0.3839], ["As", 0.1324, 0.8787, 0.3913], ["As", 0.3646, 0.6348, 0.3835], ["As", 0.6258, 0.3663, 0.3901], ["As", 0.8713, 0.1354, 0.3989], ["As", 0.631, 0.8857, 0.3814], ["As", 0.8827, 0.6244, 0.3843], ["Ga", 0.9964, 0.2536, 0.3484], ["Ga", 0.2531, 0.0021, 0.3448], ["Ga", 0.0066, 0.7586, 0.3442], ["Ga", 0.2457, 0.4997, 0.3444], ["Ga", 0.5064, 0.2547, 0.342], ["Ga", 0.7662, 0.0114, 0.3453], ["Ga", 0.4992, 0.7509, 0.3425], ["Ga", 0.7504, 0.4943, 0.3443], ["As", 0.125, 0.125, 0.3016], ["As", 0.375, 0.375, 0.3016], ["As", 0.125, 0.625, 0.3016], ["As", 0.375, 0.875, 0.3016], ["As", 0.625, 0.125, 0.3016], ["As", 0.875, 0.375, 0.3016], ["As", 0.625, 0.625, 0.3016], ["As", 0.875, 0.875, 0.3016], ["Ga", 0.0, 0.0, 0.2585], ["Ga", 0.25, 0.25, 0.2585], ["Ga", 0.0, 0.5, 0.2585], ["Ga", 0.25, 0.75, 0.2585], ["Ga", 0.5, 0.0, 0.2585], ["Ga", 0.75, 0.25, 0.2585], ["Ga", 0.5, 0.5, 0.2585], ["Ga", 0.75, 0.75, 0.2585], ["As", 0.125, 0.375, 0.2154], ["As", 0.375, 0.125, 0.2154], ["As", 0.125, 0.875, 0.2154], ["As", 0.375, 0.625, 0.2154], ["As", 0.625, 0.375, 0.2154], ["As", 0.875, 0.125, 0.2154], ["As", 0.625, 0.875, 0.2154], ["As", 0.875, 0.625, 0.2154], ["Ga", 0.0, 0.25, 0.1723], ["Ga", 0.25, 0.0, 0.1723], ["Ga", 0.0, 0.75, 0.1723], ["Ga", 0.25, 0.5, 0.1723], ["Ga", 0.5, 0.25, 0.1723], ["Ga", 0.75, 0.0, 0.1723], ["Ga", 0.5, 0.75, 0.1723], ["Ga", 0.75, 0.5, 0.1723], ["As", 0.125, 0.125, 0.1292], ["As", 0.375, 0.375, 0.1292], ["As", 0.125, 0.625, 0.1292], ["As", 0.375, 0.875, 0.1292], ["As", 0.625, 0.125, 0.1292], ["As", 0.875, 0.375, 0.1292], ["As", 0.625, 0.625, 0.1292], ["As", 0.875, 0.875, 0.1292], ["Ga", 0.9966, 0.0024, 0.0875], ["Ga", 0.2395, 0.2648, 0.0877], ["Ga", 0.9985, 0.5039, 0.0864], ["Ga", 0.2539, 0.7522, 0.0854], ["Ga", 0.4963, 0.0026, 0.0857], ["Ga", 0.7517, 0.2457, 0.0842], ["Ga", 0.5006, 0.4925, 0.0844], ["Ga", 0.7528, 0.7538, 0.0841], ["As", 0.1316, 0.401, 0.0411], ["As", 0.3555, 0.133, 0.0475], ["As", 0.1326, 0.8921, 0.0443], ["As", 0.3872, 0.6285, 0.0435], ["As", 0.6185, 0.363, 0.0364], ["As", 0.8661, 0.1089, 0.0425], ["As", 0.6167, 0.8701, 0.0408], ["As", 0.8819, 0.6267, 0.0384], ["Ga", 0.0045, 0.247, 0.0165], ["Ga", 0.2378, 0.037, 0.9923], ["Ga", 0.0512, 0.7346, 0.0055], ["Ga", 0.2512, 0.552, 0.9931], ["Ga", 0.4719, 0.2224, 0.9934], ["Ga", 0.7036, 0.9821, 0.9857], ["Ga", 0.5211, 0.7229, 0.9905], ["Ga", 0.7231, 0.5217, 0.9996], ["O", 0.2489, 0.5006, 0.5084], ["Al", 0.7657, 0.4058, 0.5138], ["N", 0.1827, 0.4892, 0.594], ["O", 0.5052, 0.6774, 0.7431], ["Al", 0.4131, 0.159, 0.7536], ["N", 0.3599, 0.9874, 0.5997], ["N", 0.1747, 0.4255, 0.7002], ["O", 0.5428, 0.7269, 0.5105], ["Si", 0.7062, 0.6678, 0.6771], ["Si", 0.3668, 0.4177, 0.5057], ["N", 0.9024, 0.3518, 0.706], ["Si", 0.9249, 0.075, 0.6339], ["O", 0.7574, 0.4485, 0.9435], ["N", 0.7613, 0.9507, 0.7689], ["O", 0.9157, 0.5664, 0.4784], ["Al", 0.181, 0.0119, 0.5799], ["Al", 0.4492, 0.1368, 0.9089], ["Al", 0.975, 0.1708, 0.8594], ["Si", 0.2115, 0.5676, 0.7024], ["O", 0.8802, 0.314, 0.4942], ["Si", 0.8153, 0.0641, 0.7936], ["Al", 0.1145, 0.7331, 0.867], ["Al", 0.8609, 0.349, 0.923], ["O", 0.3133, 0.2915, 0.4802], ["N", 0.0653, 0.0899, 0.6122], ["Al", 0.345, 0.4242, 0.5964], ["Si", 0.5254, 0.341, 0.7881], ["Si", 0.0966, 0.7692, 0.5672], ["Al", 0.7133, 0.2686, 0.8433], ["N", 0.3921, 0.8109, 0.9654], ["N", 0.9321, 0.0402, 0.829], ["N", 0.1008, 0.2663, 0.8432], ["O", 0.6406, 0.5995, 0.5859], ["O", 0.1349, 0.1712, 0.9828], ["N", 0.137, 0.6512, 0.7364], ["O", 0.2164, 0.0308, 0.6958], ["N", 0.9097, 0.7444, 0.7514], ["O", 0.544, 0.4937, 0.9093], ["O", 0.3604, 0.1893, 0.8648], ["Al", 0.1926, 0.1358, 0.7318], ["O", 0.9235, 0.5755, 0.8194], ["Si", 0.0009, 0.6887, 0.7158], ["Si", 0.1134, 0.9831, 0.9058], ["N", 0.7921, 0.7327, 0.6417], ["N", 0.4206, 0.8744, 0.4474], ["N", 0.0784, 0.6527, 0.5319], ["Si", 0.8416, 0.5051, 0.853], ["N", 0.0331, 0.8677, 0.8871], ["Al", 0.6814, 0.0609, 0.5903], ["O", 0.2264, 0.6386, 0.6606], ["O", 0.3748, 0.3286, 0.7982], ["O", 0.3251, 0.2452, 0.7182], ["Si", 0.0528, 0.3424, 0.695], ["N", 0.4662, 0.4979, 0.4772], ["Al", 0.6007, 0.8342, 0.5515], ["O", 0.2095, 0.0128, 0.8661], ["N", 0.0405, 0.1125, 0.9096], ["N", 0.7217, 0.6949, 0.7887], ["N", 0.2781, 0.1025, 0.5389], ["Al", 0.3256, 0.9048, 0.8678], ["Al", 0.7136, 0.7339, 0.8465], ["Si", 0.3102, 0.3659, 0.6918], ["N", 0.8125, 0.4496, 0.6332], ["N", 0.5523, 0.1346, 0.556], ["N", 0.9704, 0.3183, 0.5699], ["O", 0.6066, 0.6359, 0.4399], ["O", 0.5441, 0.2361, 0.7562], ["O", 0.2577, 0.7737, 0.8929], ["O", 0.7166, 0.1374, 0.8182], ["O", 0.7834, 0.3991, 0.8283], ["O", 0.05, 0.3265, 0.6464], ["O", 0.6159, 0.839, 0.8622], ["O", 0.4545, 0.2894, 0.9324], ["O", 0.808, 0.9725, 0.8936], ["N", 0.7247, 0.9497, 0.5449], ["Si", 0.7567, 0.5115, 0.5888], ["Si", 0.4125, 0.0506, 0.5565], ["O", 0.1456, 0.5623, 0.8653], ["N", 0.3507, 0.4298, 0.8723], ["Al", 0.2824, 0.5411, 0.8405], ["O", 0.0109, 0.7896, 0.6802], ["O", 0.9565, 0.2887, 0.9601], ["N", 0.2701, 0.0988, 0.7835], ["O", 0.1049, 0.2512, 0.5148], ["Si", 0.3351, 0.9559, 0.7791], ["Si", 0.2518, 0.7948, 0.9466], ["O", 0.3475, 0.4892, 0.955], ["Si", 0.9633, 0.2349, 0.5243], ["N", 0.3964, 0.577, 0.6041], ["N", 0.7106, 0.3734, 0.5668], ["Si", 0.929, 0.7866, 0.64], ["Al", 0.5711, 0.2984, 0.546], ["O", 0.6944, 0.5424, 0.5053], ["Al", 0.6131, 0.0371, 0.5137], ["N", 0.4223, 0.3682, 0.55], ["Si", 0.2203, 0.1796, 0.5], ["O", 0.3846, 0.9022, 0.8204], ["Si", 0.6682, 0.5538, 0.9218], ["N", 0.2734, 0.8433, 0.7523], ["O", 0.9633, 0.5699, 0.6893], ["Al", 0.6551, 0.5819, 0.7554], ["Si", 0.2157, 0.7221, 0.7749], ["O", 0.6177, 0.09, 0.8934], ["N", 0.6089, 0.907, 0.9458], ["O", 0.9394, 0.4438, 0.8865], ["O", 0.7581, 0.1106, 0.9578], ["Si", 0.5767, 0.5956, 0.488], ["N", 0.1663, 0.6834, 0.9678], ["O", 0.1446, 0.3396, 0.9226], ["O", 0.141, 0.7525, 0.8154], ["Al", 0.3129, 0.9205, 0.7041], ["Si", 0.4249, 0.5662, 0.759], ["N", 0.2957, 0.7431, 0.4932], ["N", 0.7401, 0.5544, 0.7087], ["O", 0.3562, 0.3556, 0.6463], ["Si", 0.9122, 0.9191, 0.8598], ["Si", 0.5246, 0.6439, 0.6127], ["N", 0.6094, 0.9653, 0.6283], ["N", 0.6831, 0.8029, 0.7065], ["N", 0.6418, 0.6314, 0.966], ["O", 0.882, 0.784, 0.5165], ["N", 0.5586, 0.3142, 0.8384], ["Al", 0.8239, 0.305, 0.602], ["Si", 0.5922, 0.9384, 0.8946], ["Al", 0.0706, 0.2453, 0.6051], ["O", 0.9264, 0.0949, 0.5211], ["Si", 0.7627, 0.8192, 0.7522], ["N", 0.4166, 0.855, 0.6706], ["Al", 0.7231, 0.8841, 0.6559], ["N", 0.0716, 0.909, 0.5536], ["O", 0.6124, 0.0811, 0.4615], ["N", 0.0676, 0.2217, 0.7242], ["O", 0.5123, 0.785, 0.5938], ["N", 0.5399, 0.4796, 0.7716], ["N", 0.5661, 0.6544, 0.6608], ["N", 0.8115, 0.1447, 0.608], ["Si", 0.8792, 0.6999, 0.7994], ["Si", 0.2533, 0.6156, 0.6117], ["Si", 0.926, 0.6469, 0.5198], ["O", 0.1444, 0.628, 0.4513], ["Si", 0.762, 0.1026, 0.9087], ["O", 0.3556, 0.5137, 0.7158], ["Si", 0.0797, 0.2246, 0.9402], ["O", 0.8801, 0.9303, 0.6353], ["Si", 0.8473, 0.4752, 0.684], ["Al", 0.0308, 0.4834, 0.5728], ["N", 0.8198, 0.2279, 0.8875], ["Si", 0.4125, 0.3155, 0.8468], ["Al", 0.0992, 0.4017, 0.8758], ["N", 0.8793, 0.5524, 0.5587], ["Si", 0.4653, 0.9107, 0.6263], ["O", 0.6496, 0.3017, 0.4946], ["Si", 0.9196, 0.2015, 0.7198], ["Si", 0.196, 0.6317, 0.4983], ["O", 0.8584, 0.1644, 0.7606], ["O", 0.2236, 0.7408, 0.5887], ["N", 0.4409, 0.965, 0.8983], ["N", 0.1977, 0.9381, 0.9465], ["Si", 0.4217, 0.8239, 0.4954], ["N", 0.7404, 0.5962, 0.8781], ["O", 0.428, 0.0042, 0.7425], ["N", 0.1812, 0.1197, 0.4539], ["O", 0.0002, 0.7336, 0.6026], ["Al", 0.9075, 0.9374, 0.5358], ["Si", 0.4202, 0.4295, 0.9196], ["N", 0.4811, 0.9346, 0.5261], ["Al", 0.5176, 0.7638, 0.6984], ["O", 0.9012, 0.1086, 0.6818], ["Si", 0.4592, 0.9382, 0.9507], ["Al", 0.2166, 0.1522, 0.8356], ["N", 0.3166, 0.6095, 0.7919], ["N", 0.8639, 0.7939, 0.8385], ["N", 0.4273, 0.0826, 0.9634]]}, "structure_after_r2scan": {"lattice_angstrom": [[11.336, 0.0, 0.0], [0.0, 11.336, 0.0], [0.0, 0.0, 32.892]], "sites_fractional": [["Ga", 0.0495, 0.0397, 0.4284], ["Ga", 0.2451, 0.2365, 0.4246], ["Ga", 0.0078, 0.5333, 0.4349], ["Ga", 0.277, 0.7698, 0.4338], ["Ga", 0.4986, 0.9875, 0.4266], ["Ga", 0.6914, 0.2152, 0.4495], ["Ga", 0.4879, 0.4987, 0.42], ["Ga", 0.7163, 0.7173, 0.4161], ["As", 0.1168, 0.3805, 0.3921], ["As", 0.3853, 0.1268, 0.3851], ["As", 0.1292, 0.8738, 0.3909], ["As", 0.3628, 0.6291, 0.3837], ["As", 0.626, 0.3594, 0.3912], ["As", 0.868, 0.1308, 0.399], ["As", 0.6294, 0.8797, 0.3821], ["As", 0.8787, 0.6217, 0.3844], ["Ga", 0.9943, 0.2504, 0.3483], ["Ga", 0.2507, 0.9994, 0.3452], ["Ga", 0.0036, 0.7559, 0.3444], ["Ga", 0.2428, 0.4958, 0.3445], ["Ga", 0.5038, 0.2517, 0.3428], ["Ga", 0.7634, 0.0083, 0.3457], ["Ga", 0.4969, 0.7473, 0.343], ["Ga", 0.7465, 0.4911, 0.3449], ["As", 0.125, 0.125, 0.3016], ["As", 0.375, 0.375, 0.3016], ["As", 0.125, 0.625, 0.3016], ["As", 0.375, 0.875, 0.3016], ["As", 0.625, 0.125, 0.3016], ["As", 0.875, 0.375, 0.3016], ["As", 0.625, 0.625, 0.3016], ["As", 0.875, 0.875, 0.3016], ["Ga", 0.0, 0.0, 0.2585], ["Ga", 0.25, 0.25, 0.2585], ["Ga", 0.0, 0.5, 0.2585], ["Ga", 0.25, 0.75, 0.2585], ["Ga", 0.5, 0.0, 0.2585], ["Ga", 0.75, 0.25, 0.2585], ["Ga", 0.5, 0.5, 0.2585], ["Ga", 0.75, 0.75, 0.2585], ["As", 0.125, 0.375, 0.2154], ["As", 0.375, 0.125, 0.2154], ["As", 0.125, 0.875, 0.2154], ["As", 0.375, 0.625, 0.2154], ["As", 0.625, 0.375, 0.2154], ["As", 0.875, 0.125, 0.2154], ["As", 0.625, 0.875, 0.2154], ["As", 0.875, 0.625, 0.2154], ["Ga", 0.0, 0.25, 0.1723], ["Ga", 0.25, 0.0, 0.1723], ["Ga", 0.0, 0.75, 0.1723], ["Ga", 0.25, 0.5, 0.1723], ["Ga", 0.5, 0.25, 0.1723], ["Ga", 0.75, 0.0, 0.1723], ["Ga", 0.5, 0.75, 0.1723], ["Ga", 0.75, 0.5, 0.1723], ["As", 0.125, 0.125, 0.1292], ["As", 0.375, 0.375, 0.1292], ["As", 0.125, 0.625, 0.1292], ["As", 0.375, 0.875, 0.1292], ["As", 0.625, 0.125, 0.1292], ["As", 0.875, 0.375, 0.1292], ["As", 0.625, 0.625, 0.1292], ["As", 0.875, 0.875, 0.1292], ["Ga", 0.9979, 0.0011, 0.087], ["Ga", 0.241, 0.2631, 0.0877], ["Ga", 0.9976, 0.5032, 0.0862], ["Ga", 0.2552, 0.75, 0.0853], ["Ga", 0.4971, 0.0019, 0.0857], ["Ga", 0.7515, 0.2453, 0.0839], ["Ga", 0.5022, 0.49, 0.0842], ["Ga", 0.7529, 0.7511, 0.0846], ["As", 0.1279, 0.3938, 0.0411], ["As", 0.3521, 0.126, 0.0478], ["As", 0.134, 0.8882, 0.044], ["As", 0.3834, 0.6221, 0.0436], ["As", 0.6143, 0.3555, 0.0367], ["As", 0.8622, 0.1036, 0.0426], ["As", 0.6109, 0.8612, 0.0418], ["As", 0.8777, 0.6236, 0.0385], ["Ga", 0.0024, 0.2379, 0.016], ["Ga", 0.2379, 0.0278, 0.9897], ["Ga", 0.048, 0.7286, 0.0064], ["Ga", 0.2438, 0.5384, 0.9949], ["Ga", 0.4591, 0.2107, 0.9911], ["Ga", 0.6936, 0.9674, 0.9855], ["Ga", 0.5158, 0.7107, 0.9896], ["Ga", 0.7203, 0.5123, 0.0006], ["O", 0.2388, 0.4899, 0.5069], ["Al", 0.7535, 0.3929, 0.515], ["N", 0.1684, 0.4738, 0.5934], ["O", 0.494, 0.6592, 0.7428], ["Al", 0.4052, 0.1354, 0.7509], ["N", 0.3458, 0.9703, 0.5994], ["N", 0.1634, 0.4064, 0.7018], ["O", 0.5334, 0.7153, 0.5106], ["Si", 0.6931, 0.6467, 0.6767], ["Si", 0.3569, 0.4076, 0.5056], ["N", 0.8926, 0.3318, 0.7052], ["Si", 0.9092, 0.0548, 0.6352], ["O", 0.753, 0.4351, 0.9449], ["N", 0.7492, 0.9311, 0.7692], ["O", 0.9079, 0.5484, 0.478], ["Al", 0.1673, 0.9943, 0.5799], ["Al", 0.4392, 0.1176, 0.9082], ["Al", 0.9659, 0.1521, 0.8587], ["Si", 0.1981, 0.5492, 0.7024], ["O", 0.8625, 0.295, 0.4946], ["Si", 0.8029, 0.0446, 0.7934], ["Al", 0.1041, 0.7153, 0.8665], ["Al", 0.8521, 0.3331, 0.9231], ["O", 0.3021, 0.2806, 0.4808], ["N", 0.0491, 0.0665, 0.6136], ["Al", 0.3302, 0.4086, 0.5963], ["Si", 0.5091, 0.3255, 0.7896], ["Si", 0.0834, 0.7546, 0.5665], ["Al", 0.7026, 0.2501, 0.8427], ["N", 0.3824, 0.7948, 0.9655], ["N", 0.9208, 0.0212, 0.8288], ["N", 0.091, 0.2478, 0.8427], ["O", 0.6282, 0.5818, 0.5861], ["O", 0.1309, 0.1603, 0.9823], ["N", 0.1248, 0.6337, 0.7364], ["O", 0.2089, 0.0145, 0.696], ["N", 0.8977, 0.727, 0.7509], ["O", 0.5381, 0.4771, 0.9132], ["O", 0.3489, 0.1757, 0.8663], ["Al", 0.1824, 0.1175, 0.7322], ["O", 0.912, 0.5569, 0.8185], ["Si", 0.989, 0.6712, 0.7154], ["Si", 0.104, 0.9658, 0.9052], ["N", 0.779, 0.7118, 0.6413], ["N", 0.4137, 0.8646, 0.4476], ["N", 0.0676, 0.6425, 0.5305], ["Si", 0.8305, 0.4865, 0.852], ["N", 0.0235, 0.85, 0.8869], ["Al", 0.6674, 0.0439, 0.5915], ["O", 0.2125, 0.6193, 0.6605], ["O", 0.3595, 0.3239, 0.8019], ["O", 0.3158, 0.2283, 0.7182], ["Si", 0.0433, 0.3215, 0.6951], ["N", 0.4574, 0.4872, 0.4769], ["Al", 0.589, 0.8204, 0.5521], ["O", 0.2011, 0.9962, 0.8659], ["N", 0.0305, 0.095, 0.9098], ["N", 0.7105, 0.6767, 0.7885], ["N", 0.2641, 0.0915, 0.5399], ["Al", 0.3159, 0.8862, 0.8671], ["Al", 0.7028, 0.7146, 0.8459], ["Si", 0.2994, 0.3497, 0.692], ["N", 0.8033, 0.4319, 0.6329], ["N", 0.5395, 0.1204, 0.557], ["N", 0.9564, 0.2954, 0.5706], ["O", 0.6008, 0.6272, 0.4403], ["O", 0.5283, 0.2192, 0.7584], ["O", 0.2476, 0.7561, 0.8932], ["O", 0.7052, 0.1165, 0.8193], ["O", 0.7722, 0.3801, 0.8275], ["O", 0.0488, 0.3052, 0.6465], ["O", 0.6066, 0.8185, 0.8636], ["O", 0.4487, 0.2713, 0.9338], ["O", 0.7969, 0.9544, 0.8936], ["N", 0.7127, 0.9344, 0.5459], ["Si", 0.7452, 0.4949, 0.589], ["Si", 0.3994, 0.0372, 0.557], ["O", 0.1362, 0.5428, 0.8644], ["N", 0.3448, 0.4176, 0.8757], ["Al", 0.2749, 0.5212, 0.8406], ["O", 0.9977, 0.7706, 0.6792], ["O", 0.9486, 0.2731, 0.9601], ["N", 0.2647, 0.081, 0.7832], ["O", 0.089, 0.237, 0.5127], ["Si", 0.3264, 0.936, 0.7786], ["Si", 0.2422, 0.7791, 0.9466], ["O", 0.3451, 0.4652, 0.9603], ["Si", 0.9493, 0.2168, 0.5241], ["N", 0.3813, 0.5618, 0.6035], ["N", 0.6973, 0.3574, 0.5675], ["Si", 0.9146, 0.7681, 0.6393], ["Al", 0.5576, 0.2843, 0.5463], ["O", 0.6852, 0.5301, 0.5054], ["Al", 0.6029, 0.0236, 0.5148], ["N", 0.4099, 0.3555, 0.55], ["Si", 0.2087, 0.1682, 0.5002], ["O", 0.3759, 0.8829, 0.82], ["Si", 0.6634, 0.5391, 0.9228], ["N", 0.2618, 0.8248, 0.7522], ["O", 0.952, 0.5511, 0.6897], ["Al", 0.6431, 0.5639, 0.7551], ["Si", 0.2042, 0.7037, 0.7748], ["O", 0.6079, 0.0736, 0.8944], ["N", 0.5973, 0.8925, 0.9464], ["O", 0.9283, 0.4257, 0.8856], ["O", 0.7506, 0.0938, 0.9576], ["Si", 0.5682, 0.5846, 0.488], ["N", 0.1597, 0.6688, 0.9696], ["O", 0.1334, 0.3242, 0.9213], ["O", 0.1294, 0.7363, 0.8151], ["Al", 0.3, 0.8998, 0.7035], ["Si", 0.4133, 0.5488, 0.759], ["N", 0.2863, 0.7329, 0.4931], ["N", 0.7276, 0.5336, 0.7084], ["O", 0.3451, 0.341, 0.6465], ["Si", 0.9019, 0.8996, 0.8594], ["Si", 0.5105, 0.6263, 0.6122], ["N", 0.5945, 0.9459, 0.6285], ["N", 0.6703, 0.7827, 0.7061], ["N", 0.6402, 0.621, 0.9666], ["O", 0.8676, 0.766, 0.516], ["N", 0.5473, 0.2959, 0.8393], ["Al", 0.8084, 0.286, 0.6025], ["Si", 0.5843, 0.9214, 0.8947], ["Al", 0.0554, 0.2205, 0.6057], ["O", 0.9129, 0.0773, 0.5204], ["Si", 0.7503, 0.8009, 0.7514], ["N", 0.4021, 0.8333, 0.6698], ["Al", 0.7086, 0.8627, 0.6552], ["N", 0.0586, 0.8942, 0.5528], ["O", 0.6092, 0.0688, 0.4628], ["N", 0.056, 0.2024, 0.7256], ["O", 0.4983, 0.7674, 0.5933], ["N", 0.5282, 0.4621, 0.7719], ["N", 0.5531, 0.635, 0.6604], ["N", 0.7958, 0.1272, 0.6103], ["Si", 0.8678, 0.6821, 0.7988], ["Si", 0.238, 0.5996, 0.6112], ["Si", 0.9158, 0.6297, 0.5194], ["O", 0.1361, 0.6206, 0.4503], ["Si", 0.7536, 0.0861, 0.9084], ["O", 0.3438, 0.4958, 0.716], ["Si", 0.0709, 0.2088, 0.9395], ["O", 0.8625, 0.911, 0.636], ["Si", 0.8368, 0.4563, 0.6839], ["Al", 0.0152, 0.4594, 0.5748], ["N", 0.8104, 0.2115, 0.8875], ["Si", 0.4027, 0.303, 0.8495], ["Al", 0.0864, 0.3842, 0.8743], ["N", 0.8684, 0.5321, 0.5578], ["Si", 0.4503, 0.8917, 0.626], ["O", 0.6344, 0.2912, 0.4952], ["Si", 0.9082, 0.1829, 0.7204], ["Si", 0.1859, 0.6217, 0.4976], ["O", 0.8446, 0.1481, 0.7612], ["O", 0.2083, 0.7266, 0.5895], ["N", 0.4323, 0.9475, 0.8977], ["N", 0.1871, 0.9218, 0.9464], ["Si", 0.4125, 0.8127, 0.4954], ["N", 0.7307, 0.5769, 0.8777], ["O", 0.42, 0.9813, 0.7418], ["N", 0.1771, 0.1072, 0.4535], ["O", 0.9845, 0.719, 0.6011], ["Al", 0.8947, 0.9197, 0.5353], ["Si", 0.4138, 0.4141, 0.9223], ["N", 0.4693, 0.9222, 0.5267], ["Al", 0.5046, 0.7442, 0.6979], ["O", 0.8893, 0.0873, 0.6833], ["Si", 0.4473, 0.9216, 0.95], ["Al", 0.2093, 0.1362, 0.8349], ["N", 0.306, 0.5928, 0.7922], ["N", 0.8538, 0.7738, 0.8388], ["N", 0.4092, 0.0648, 0.9633]]}, "definitions": "The barrier for holes is the channel's valence edge less the insulator's, and that for electrons is the insulator's conduction edge less the channel's. By our own rule, the glass's valence edge passes over one filled level for every 20 anions, which in oxides usually puts it 0.2 to 0.7 eV under the highest, and with nitrogen can put it further. Its conduction edge passes over up to as many empty levels that are spread over fewer than ten atoms.", "run_times": ["r²SCAN and HSE06 on the channel's crystal in our DFT code (8 atoms): 46 s on 16 vCPUs (Intel Xeon).", "melt, quench and vibrations of the glass with PET-MAD, 6 runs (122 atoms): 2,355 to 3,455 s each on 4 vCPUs (AMD EPYC).", "r²SCAN relaxation of the glass in our DFT code, 6 runs (122 atoms): 114 to 512 s each on 16 vCPUs (AMD EPYC, Intel Xeon).", "levels of the glass in our DFT code, once with HSE06 and twice with dielectric-dependent PBE0, 6 runs (122 atoms): 150 to 488 s each on 16 vCPUs (AMD EPYC, Intel Xeon).", "melt and quench of the insulator on the channel with PET-MAD, 10 runs (261 atoms): 711 to 1,678 s each on 16 vCPUs (AMD EPYC, Intel Xeon).", "r²SCAN relaxation of the stack in our DFT code, 10 runs (261 atoms): 189 to 531 s each on 16 vCPUs (AMD EPYC, Intel Xeon)."]}